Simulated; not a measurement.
{"formula": "AgHgCl", "space_group": "Pmn2_1", "property": "electric field gradients and quadrupole couplings", "method": {"name": "r²SCAN+rVV10", "program": "dft", "known_error": "These runs use's own PAW data, which differ from the ground state's."}, "notes": ["The gradients are for atoms at rest. Vzz is the tensor's principal value of largest size. A coupling is the size of eQVzz/h, for the isotope's tabulated quadrupole moment Q (Stone, IAEA, INDC(NDS)-0833, 2021).", "Spin–orbit coupling is left out, which can move the gradients at and beside Hg. In our tests it moved some heavy elements' by next to nothing, and Bi's in Bi₂Se₃ by over half.", "We haven't compared a gradient at Hg with measurement, so the known error doesn't cover it.", "The remaining notes are on the crystal's structure and ground state.", "r²SCAN+rVV10 puts Cu's and Ag's filled d levels too high, so such a compound's gap is typically 1 to 2 eV too narrow, and can close."], "caution": "Some of these results are doubtful; see the notes after them.", "values": {"sites": {"Ag": {"Vzz_1e21_V_per_m2": -1.46, "asymmetry": 0.82}, "Hg": {"Vzz_1e21_V_per_m2": -13.3, "asymmetry": 0.43, "Vzz_axis": "at 21° to its shortest bond (to Ag)", "isotope": "201Hg", "quadrupole_coupling_size_MHz": 124, "highest_NQR_line_MHz": 63.9}, "Cl": {"Vzz_1e21_V_per_m2": 6.49, "asymmetry": 0.13, "isotope": "35Cl", "quadrupole_coupling_size_MHz": 12.8, "highest_NQR_line_MHz": 6.42}}}, "structure": {"cell": {"a": 3.612, "b": 6.993, "c": 5.574}, "sites": [["Ag", "2a", 0, 0.2143, 0], ["Hg", "2a", 0, 0.5735, 0.2211], ["Cl", "2a", 0, 0.877, 0.8244]], "relaxed_in": "r²SCAN+rVV10", "starting_structure": "a calculated one from the Alexandria database"}, "ground_state": {"method": "r²SCAN+rVV10", "program": "dft", "energy_above_hull_meV_per_atom": 57, "magnetic_order": "none"}, "notes_on_the_results": {"notes": ["Where the asymmetry is near 1, Vzz's sign and axis say little."]}, "run_times": {"this_property": ["r²SCAN+rVV10 single point with electric field gradients (6 atoms, 280 k-points): 11 s on 4 vCPUs (Intel Xeon)."]}}